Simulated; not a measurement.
{"property": "migration barrier of a dopant or an impurity", "host": "ZnSe", "host_structure": "zinc-blende", "guest": "Ge", "defect": "interstitial Ge", "charge": 2, "unpaired_electrons": 0, "choice_of_charge": "A rough first look in r²SCAN tried the charges +4, +2 and 0. This one was taken as the lowest of those over part of the gap. It needn't be the stable one at a given Fermi level.", "definition": "The highest point of the lowest path that was found on which the guest can travel without end in at least one direction, counted from the defect's lowest form (a form is a relaxed local minimum), at a fixed charge and spin. As for diffusion in equilibrium, the path needn't pass through that form, though a guest that starts there has to get out of it first. The guest may take a host atom's site while that atom stays beside it (within 3.3 Å for the lowest form, unless the path has a lower one, and about 4.7 Å on the way, or 0.3 Å more in the larger cell). It leaves out the energy to form the defect, and any trapping at others.", "method": "Plane-wave PAW DFT in our DFT code, on the host's r²SCAN lattice, with the supercell fixed and all atoms free. Forms were relaxed from many starts and joined by climbing-image elastic bands, in r²SCAN at 420 eV, in 64 sites with 2×2×2 k-points. The search then went on from its low forms and hops in 128 sites with one mean-value k-point. In all it took 91 relaxations and 71 bands in r²SCAN. r²SCAN's barrier is from single points on the deciding structures, at 520 eV with 2×2×2 k-points. HSE06's adds to each of those the change from r²SCAN to HSE06 in the 64-site cell, where both relaxed the forms and the bands. HSE06 had no search of its own. The barrier has no spin polarisation. Single points at 420 eV, with the searches' k-points, then tested the lowest form and the highest saddle against r²SCAN's triplet and, if that lay under 2.5 eV above, against a start with opposite spins. Warnings about magnetism can come from those. A charged cell has a uniform background, and no correction, which would nearly cancel in a barrier. There is no zero-point, thermal, spin–orbit or added dispersion term.", "known_errors": "Against measured barriers of interstitials, r²SCAN missed 13 in covalent semiconductors, mostly silicon, by 0.11 eV on average (at worst 0.75 too low); 5 of H, Li and He in TiO₂, SnO₂ and In₂O₃ by 0.42 eV on average (at worst 1.15 too low); and 10 loosely measured ones, most in nitrides, by 0.43 eV on average (at worst 1.15 too low). HSE06 did about as well. None was of a halogen or in HfO₂, ZrO₂ or Al₂O₃, and a measured barrier can include trapping or be along a harder direction. The search can miss a lower form or path. A second one, with other random starts and twice the effort, moved 3 of 97 barriers by over 0.1 eV. VASP, on the same structures, came within 0.02 eV of 18 r²SCAN barriers of closed-shell defects in hosts with a gap, on average, and 0.11 at worst.", "migration_barrier_eV": {"r2SCAN": 0.83, "HSE06": 0.87}, "r2SCAN_barrier_is_for_travel": "in all three dimensions", "directions": {"about": "These are r²SCAN's as relaxed, and those by extent count from form A. Directions and planes are in the conventional cell, and stand for their equivalents, which together may span more dimensions than one path does. All but the lowest had a lighter search, and so are upper bounds.", "r2SCAN_barriers_by_extent_of_travel_eV": {"in all three dimensions": 0.78}}, "path": {"about": "Structures and energies here are r²SCAN's as relaxed, before the final single points, and energies count from form A. A letter stands for all of a form's copies by symmetry, and a hop may be taken either way. Up to five of the lowest forms are listed, with those on the path. Other atoms than those named may lie well off their sites. A hop's end can differ from its form's energy, since with few k-points the copies do, and since nearly alike structures count as one form.", "forms": {"A": {"r2SCAN_energy_eV": 0.0, "is": "Ge between the sites. Nearest to the guest are 4 Zn at 2.69 to 2.71 Å and 6 Se at 2.83 to 2.88 Å."}, "B": {"r2SCAN_energy_eV": 0.41, "is": "Ge between the sites. Nearest to the guest are 4 Se at 2.58 to 2.59 Å and 6 Zn at 3.01 to 3.02 Å."}, "C": {"r2SCAN_energy_eV": 0.5, "is": "Ge between the sites, with a displaced Zn atom 3.8 Å from it. Nearest to the guest are 3 Se at 2.53 to 2.66 Å and 3 Zn at 2.94 to 3.05 Å."}, "D": {"r2SCAN_energy_eV": 0.62, "is": "Ge 0.3 Å from a site of Zn, with a displaced Zn atom 3.0 Å from it. Nearest to the guest are 4 Se at 2.56 to 2.94 Å and 1 Zn at 2.99 Å."}}, "hops": [{"hop": 1, "between": ["A", "C"], "largest_moves": "Zn by 2.4 Å and Ge by 0.8 Å", "r2SCAN_energies_along_it_eV": [0.0, 0.07, 0.2, 0.47, 0.57, 0.56, 0.5]}, {"hop": 2, "between": ["C", "D"], "largest_moves": "Ge by 1.3 Å", "r2SCAN_energies_along_it_eV": [0.5, 0.59, 0.78, 0.68, 0.62], "is_the_highest": true}, {"hop": 3, "between": ["D", "D"], "largest_moves": "Se by 0.6 Å, Se by 0.6 Å and Ge by 0.5 Å", "r2SCAN_energies_along_it_eV": [0.62, 0.63, 0.65, 0.68, 0.68]}], "a_sequence_of_hops_that_repeats": [1, 2, 3, 2, 1], "at_the_highest_saddle": "Nearest to the guest are 2 Se at 2.53 Å and 1 Se at 2.86 Å."}, "r2SCAN_as_relaxed_by_sites_in_the_supercell_eV": {"64": 0.87, "128": 0.78, "64, for the larger cell's form and saddle": 0.87}, "structures": {"about": "The cells are the host's r²SCAN ones. The atoms are those within 4.5 Å of the guest, in Å from it, as r²SCAN relaxed them. The saddle needn't lie beside the lowest form.", "space_group": "F-43m (216)", "conventional_cell_ang": [[5.666, 0.0, 0.0], [0.0, 5.666, 0.0], [0.0, 0.0, 5.666]], "supercell_ang": [[0.0, 11.332, 11.332], [11.332, 0.0, 11.332], [11.332, 11.332, 0.0]], "lowest_form": ["Ge 0.00 0.00 0.00", "Zn 1.55 1.57 1.54", "Zn 1.52 -1.56 -1.59", "Zn -1.59 -1.57 1.52", "Zn -1.58 1.54 -1.58", "Se -0.01 -0.01 2.83", "Se 2.84 -0.01 -0.02", "Se -0.01 2.85 -0.02", "Se -0.02 -2.87 -0.02", "Se -2.88 -0.01 -0.02", "Se -0.02 -0.01 -2.88"], "highest_saddle": ["Ge 0.00 0.00 0.00", "Se -2.16 0.89 -0.95", "Se 0.87 -2.17 -0.98", "Se 1.07 1.12 2.41", "Se -1.86 -1.84 1.85", "Zn 2.28 -0.62 -2.32", "Zn -0.64 2.30 -2.31", "Zn -0.50 -0.47 3.30", "Zn 2.36 2.39 0.54", "Se 3.63 0.81 -0.81", "Se 0.82 0.84 -3.65", "Se 0.79 3.66 -0.81", "Zn 2.28 -3.44 0.60", "Zn -3.46 2.31 0.62", "Zn -3.49 -0.64 -2.33", "Zn -0.66 -3.49 -2.34", "Zn 2.49 -0.57 3.58", "Zn -0.61 2.52 3.60"]}, "warnings_in_any_run_including_those_set_aside": {"cutoff_below_recommended": "The cutoff of 420 eV is below the recommended 500 eV.", "neb_end_point": "The last end point has a residual force of 0.0807 eV/Å, so the barrier from this end point is underestimated.", "barrier_in_doubt": "The path is highest at an end point, so it has no barrier, to the accuracy of force_tolerance.", "lost_moment": "An atom or the cell lost its initial magnetic moment."}, "run_times": ["a first look at one charge, with several r²SCAN relaxations side by side, in our DFT code (65 atoms): 643 s on 16 vCPUs (AMD EPYC).", "a stretch of the search, which is many r²SCAN relaxations and elastic bands, in our DFT code, 7 runs (65 to 129 atoms): 919 to 6,608 s each on 16 vCPUs (AMD EPYC).", "r²SCAN single point, in our DFT code, 2 runs (65 atoms): 61 to 84 s each on 16 vCPUs (AMD EPYC).", "r²SCAN single point, at the higher cutoff and on the finer mesh, in our DFT code, 5 runs (129 atoms): 211 to 247 s each on 16 vCPUs (AMD EPYC).", "relaxations in r²SCAN and then in HSE06, in our DFT code (65 atoms): 335 s on 16 vCPUs (AMD EPYC).", "elastic bands in r²SCAN and then in HSE06, with their ends' relaxations, in our DFT code, 4 runs (65 atoms): 1,260 to 2,246 s each on 16 vCPUs (AMD EPYC).", "HSE06 single point, in our DFT code (65 atoms): 252 s on 16 vCPUs (AMD EPYC).", "r²SCAN single points that test a closed shell against spin-polarised states, in our DFT code (129 atoms): 421 s on 16 vCPUs (AMD EPYC).", "r²SCAN and HSE06 single points that test a closed shell against spin-polarised states, in our DFT code, 2 runs (65 atoms): 923 to 2,521 s each on 16 vCPUs (AMD EPYC)."]}